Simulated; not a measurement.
{"formula": "Cu2O(AsO4)", "space_group": "Pc", "property": "band gap and magnetic moments under pressure", "method": {"name": "r²SCAN, from cells of slightly less and more volume with the shape and atoms relaxed, at 0 K", "program": "dft", "known_error": "In our tests of r²SCAN on nine mostly stiff crystals without moments, the gap's dE/d ln V was on average 1.0 eV from the measured one and its dE/dP 7 meV per GPa, though a soft crystal's error per GPa can be many times that, and those tests say nothing of a magnet's slopes."}, "notes": ["The remaining notes are on the crystal's structure and ground state.", "r²SCAN can choose the wrong magnetic order, or give one to a crystal that really has none."], "caution": "Some of these results are doubtful; see the notes after them.", "structure": {"cell": {"a": 5.791, "b": 8.441, "c": 9.88, "beta": 125.33}, "sites": [["Cu", "2a", 0, 0.1374, 0], ["Cu", "2a", 0.064, 0.2587, 0.3542], ["Cu", "2a", 0.5583, 0.247, 0.3574], ["Cu", "2a", 0.6396, 0.358, 0.7089], ["As", "2a", 0.0337, 0.4937, 0.0958], ["As", "2a", 0.5883, 0.0013, 0.6139], ["O", "2a", 0.1888, 0.1825, 0.2233], ["O", "2a", 0.2392, 0.0382, 0.5249], ["O", "2a", 0.382, 0.4782, 0.1844], ["O", "2a", 0.444, 0.3243, 0.4836], ["O", "2a", 0.6669, 0.0095, 0.9778], ["O", "2a", 0.6743, 0.1747, 0.2218], ["O", "2a", 0.797, 0.1442, 0.7584], ["O", "2a", 0.8416, 0.3527, 0.948], ["O", "2a", 0.9347, 0.3251, 0.4979], ["O", "2a", 0.9447, 0.4778, 0.2318]], "relaxed_in": "r²SCAN", "starting_structure": "a calculated one from the Materials Project"}, "values": {"gap_slope_with_pressure_meV_per_GPa": 35.1, "gap_slope_with_log_volume_eV": -2.41, "least_direct_gap_slope_with_log_volume_eV": null, "log_moment_slope_with_log_volume": -0.97, "hydrostatic_bulk_modulus_GPa": 68.5}, "ground_state": {"method": "r²SCAN", "program": "dft", "energy_above_hull_meV_per_atom": 36, "band_gap_eV": 0.08, "magnetic_order": "antiferromagnetic"}, "notes_on_the_results": {"notes": ["With 1% less and more volume (steps of 0.01 in ln V), and the shape and atoms relaxed, in the same magnetic order, the pressure changes by +0.71 and −0.66 GPa, which is a bulk modulus of 68.5 GPa. Each 1% of volume changes a by 0.13%, b by 0.59% and c by 0.25%, and the angles too.", "The r²SCAN gap changes by +24 meV when squeezed and by −24 meV when stretched, so dE/d ln V is −2.41 eV and dE/dP is 35.1 meV per GPa.", "The least direct gap changes by +22 meV when squeezed and by −28 meV when stretched. Those make no single slope. The squeezed side alone gives a dE/d ln V of −2.18 eV and the stretched side −2.81, and neither counts as a result.", "The integral of the spin density's size, which is 0.20 μB per atom, changes by +0.96% when squeezed and by −0.97% when stretched, so d ln m/d ln V is −0.97.", "The remaining notes are on the crystal's structure and ground state.", "The crystal's relaxation began in space group P2_1/c with 32 atoms in the primitive cell, and didn't keep that symmetry.", "Without a U, the gap in r²SCAN of a compound with moments on an open d shell can be several times too narrow."]}, "run_times": {"this_property": ["r²SCAN relaxation in a fixed cell, 7 runs (32 atoms, 240 k-points, spin-polarised): from 4.8 min (1 step) to 25 min (4 steps) on 16 vCPUs (Intel Xeon), summing to 93 min.", "r²SCAN single point with band energies, 3 runs (32 atoms, 240 k-points, spin-polarised): from 9.0 min (bands at 189 k-points) to 9.3 min (bands at 322 k-points) on 16 vCPUs (Intel Xeon), summing to 28 min.", "Together these used 32 vCPU-hours."]}}